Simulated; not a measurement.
{"formula": "BaLaPd2", "space_group": "P2_1/m", "property": "relaxed structure and formation energy", "method": {"name": "r²SCAN", "program": "dft", "known_error": "On alloys and other crystals with few anions or none in our tests, it missed measured formation enthalpies by 0.05 eV per atom and volumes by 1.5% on average. Its competing phases and elements may have used one too. Put on one zero, their energies agreed within 0.13 meV per atom in nine of ten, but about one magnetic run in fifty ended in another state."}, "notes": ["A learned potential took the relaxation's first steps, and DFT finished it. No distortion of lower symmetry was looked for, except any that an order of spins or orbitals brings, so the crystal may be unstable against one.", "The hull is built from a list of measured and predicted phases of these elements, in the same method. Most of those were relaxed by a learned potential and then loosely by DFT, which in a few left the potential's cell as it was.", "In our tests the cohesive energies of 22 transition metals missed by 0.4 eV per atom on average, and a compound carries its elements' errors in proportion.", "The states at the Fermi level are averaged over about 0.1 eV.", "A label such as Pd1 counts that element's sites, in the structure's order."], "caution": "Some of these results are doubtful; see the notes after them.", "structure": {"cell": {"a": 6.105, "b": 4.649, "c": 8.414, "beta": 109.17}, "sites": [["Ba", "2e", 0.2315, 0.25, 0.4308], ["La", "2e", 0.2279, 0.25, 0.9354], ["Pd", "2e", 0.6484, 0.25, 0.2504], ["Pd", "2e", 0.678, 0.25, 0.8269]], "relaxed_in": "r²SCAN", "before_relaxation": {"source": "a guess, made by putting other elements into another crystal's structure, and relaxing or resizing it with learned potentials", "space_group": "P2_1/m", "cell": {"a": 6.072, "b": 4.654, "c": 8.351, "beta": 109.35}, "sites": [["Ba", "2e", 0.2334, 0.25, 0.4313], ["La", "2e", 0.2235, 0.25, 0.9336], ["Pd", "2e", 0.6481, 0.25, 0.2486], ["Pd", "2e", 0.6715, 0.25, 0.8271]]}}, "values": {"formation_energy_eV_per_atom": -0.72, "energy_above_hull_meV_per_atom": 0, "cohesive_energy_eV_per_atom": 4.26, "band_gap_eV": 0.0, "states_at_fermi_level_per_eV_per_atom": 0.63, "unenhanced_sommerfeld_coefficient_mJ_per_K2_per_mol_of_atoms": 1.49, "density_g_per_cm3": 7.2, "volume_Å3_per_atom": 28.2, "magnetic_order": "none", "dimensions_of_bonding": 3, "is_polar": false, "nearest_neighbours_Å": {"Pd–Pd": 2.99, "La–Pd": 3.0, "Ba–Pd": 3.35}, "neighbours": {"Ba": "7 Pd at 3.35 to 3.55 Å and 4 Ba (2 at 3.87 and 2 at 4.11 Å)", "La": "7 Pd at 3.00 to 3.18 Å and 4 La (2 at 3.91 and 2 at 4.04 Å)", "Pd1": "2 Pd at 2.99 Å, 3 La (1 at 3.02 and 2 at 3.03 Å) and 4 Ba (1 at 3.36, 1 at 3.38 and 2 at 3.44 Å)", "Pd2": "2 Pd at 2.99 Å, 4 La (2 at 3.00, 1 at 3.17 and 1 at 3.18 Å) and 3 Ba (2 at 3.35 and 1 at 3.55 Å)"}, "lowest_mixture_of_other_formulas": [{"formula": "BaPd", "space_group": "P6_3/mmc", "share_of_atoms": 0.5, "formation_energy_eV_per_atom": -0.589, "structure_is_from": "the Materials Project"}, {"formula": "LaPd", "space_group": "Cmcm", "share_of_atoms": 0.5, "formation_energy_eV_per_atom": -0.844, "structure_is_from": "the Materials Project"}], "energy_above_that_mixture_meV_per_atom": -3}, "notes_on_the_results": {"notes": ["The formation energy is relative to bcc Ba, double hcp La and fcc Pd (ferromagnetic in r²SCAN, unlike the real metal; the moments lower that metal by about 10 meV per Pd atom).", "Learned potentials relaxed some other structures of this formula and put them higher, and DFT didn't calculate them, so one may still be lower. The nearest is in space group P4/mmm, and is estimated to lie about 35 meV per atom higher.", "The relaxed crystal is itself among the listed phases, one built by analogy with a form of LaThPd₂.", "No lower state came from starting with parallel spins."]}, "run_times": {"relaxation_and_ground_state": ["The learned potential PET-MAD, first guess at the structure, which DFT may not use (8 atoms): 10 s on 4 vCPUs (Intel Xeon).", "r²SCAN single point, 4 runs (8 atoms): from 15 s (40 k-points, spin-polarised) to 30 s (150 k-points, spin-polarised, light settings) on 4 vCPUs (AMD EPYC), summing to 87 s.", "r²SCAN single point (8 atoms, 420 k-points): 14 s on 16 vCPUs (AMD EPYC).", "r²SCAN relaxation (8 atoms, 200 k-points, 5 steps): 13 s on 16 vCPUs (AMD EPYC).", "r²SCAN single point with band energies (8 atoms, 210 k-points, bands at 297 k-points): 16 s on 16 vCPUs (AMD EPYC).", "Together these used 18 vCPU-minutes."]}}